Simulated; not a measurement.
{"formula": "Sc2PdAg", "space_group": "P4/mmm", "property": "optical response and colour of a metal", "method": {"name": "r²SCAN", "program": "dft", "known_error": "In our tests on 21 metals, its reflectance near 633 nm missed the measured one by 4 percentage points in the median, but by 19 to 28 in copper, TiN and AuAl₂, and in an earlier test by 38 in VN."}, "notes": ["The spectrum is that of independent particles, without local fields or spin–orbit coupling. The free electrons' damping isn't calculated, but taken as 0.1 eV. The transitions between bands are smeared by 0.1 eV, and their lifetimes, which would smooth peaks and dips, are left out.", "A reflectance is a flat surface's at normal incidence, and the colour is that of its mirror reflection in daylight. They and ε are means over polarisations. The film is free-standing and has that mean ε, and the sunlight is AM1.5G. The sphere is far smaller than the wavelength, and a value for a range is a mean over photon energy. The dip is the lowest clear local minimum from 390 to 750 nm, and its place is only rough.", "r²SCAN puts the filled d bands of Ag too high, so any transitions from them begin too low, in a true metal by some tenths of an eV.", "The lowest plasmon is taken as the first energy at which ε₁ rises through zero with an ε₂ under 2, or under 5 if that zero is sharp. The strongest peak of energy loss can lie far higher. Over 8 eV ε₁ often grazes zero, so the plasmon can be many eV wide, and another zero could have counted. Its energy hasn't been tested against measurement."], "caution": "The crystal's structure or ground state is in some doubt; see the notes after the results.", "values": {"unscreened_plasma_energy_of_free_electrons_eV": 6.02, "least_unscreened_plasma_energy_over_polarisations_eV": 5.92, "polarisation_of_plasmon_and_onset": "none, as they are those of the mean ε", "lowest_plasmon_eV": 11.36, "interband_onset_eV": null, "reflectance_percent": {"450 nm": 26, "550 nm": 35, "633 nm": 53, "650 nm": 55}, "permittivity_at_633_nm": {"ε1": -4.0, "ε2": 6.0}, "dip_in_reflectance": {"wavelength_nm": 470, "reflectance_percent": 24}, "interband_ε2": {"0.5 eV": 25, "0.75 eV": 11, "1 eV": 9.6, "1.25 eV": 7.1, "1.5 eV": 5.9, "2 eV": 5.3, "3 eV": 6.9, "5 eV": 10}, "plasmonic_quality_−ε1/ε2_at_633_nm": 0.67, "colour_CIELAB": {"L*": 68, "a*": 11, "b*": 16, "C*": 20}, "sunlight_absorbed_by_an_opaque_piece_percent": 39, "daylight_through_a_10_nm_film_percent": 58, "width_of_hyperbolic_range_eV": 0.0, "absorption_of_a_small_sphere_in_water_um2_per_um3": {"400 to 700 nm": 29, "700 to 1350 nm": 8.6}, "mean_interband_ε2_from_800_to_2500_nm": 10}, "structure": {"cell": {"a": 3.34, "c": 6.771}, "sites": [["Sc", "2g", 0, 0, 0.2378], ["Pd", "1c", 0.5, 0.5, 0], ["Ag", "1d", 0.5, 0.5, 0.5]], "relaxed_in": "r²SCAN", "starting_structure": "a calculated one, made by putting other elements into a structure from the Materials Project or the Crystallography Open Database and relaxing it with the learned potential PET-OMat"}, "ground_state": {"method": "r²SCAN", "program": "dft", "energy_above_hull_meV_per_atom": 3, "magnetic_order": "none"}, "notes_on_the_results": {"notes": ["The free electrons' plasma energy is 6.02 eV (6.1 across c and 5.9 along c). The mean ε₁ first rises through zero at 2.38 eV, but with an ε₂ of 5.4 that is too damped to count as a plasmon. The lowest zero that is sharp, or has little loss, is the plasmon at 11.36 eV.", "Up to 8 eV, the mean ε₂ of the transitions between bands has a local peak of 11 at 4.7 eV. It is already over 1 at 0.3 eV, the lowest energy that is looked at, so no onset is given. A clear window, in which it stays under 1 just above the plasmon, is looked for only where the plasmon lies under 5 eV.", "Between 0.5 and 5 eV, a small sphere of it in water absorbs with its most prominent peak at 2.11 eV, where its cross-section for each volume is 40 μm² per μm³ and ε is −2.1 + 5.2i for the polarisation that absorbs most. The sphere's plasmon needs ε₁ near −3.5 and a small ε₂.", "From 4.94 eV to 5.12 eV, ε₁ is negative for one polarisation and positive for another, and that is the widest of several such stretches. But to count as hyperbolic it has to be larger in size than ε₂ in both, and no such range is 0.05 eV wide. Within that stretch it comes nearest at 4.98 eV, where ε is 0.69 + 9.9i across c and −0.91 + 11i along c.", "The remaining notes are on the crystal's structure and ground state.", "Learned potentials relaxed some other structures of this formula and put them higher, and DFT didn't calculate them, so one may still be lower."]}, "run_times": {"this_property": ["r²SCAN single point with independent-particle optics (4 atoms, 810 k-points, 38 empty bands): 6.8 min on 4 vCPUs (AMD EPYC)."]}}